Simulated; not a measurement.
{"formula": "Fe3NiAl4", "space_group": "P2/m", "property": "electric field gradients and quadrupole couplings", "method": {"name": "r²SCAN", "program": "our DFT code", "known_error": "In our tests on 74 crystals, none a known magnet or with a U, 83 quadrupole couplings lay typically 10% from the measured ones, but small ones can be far off, and in four salts with nearly degenerate d orbitals Fe's Mössbauer splittings were mostly 1.6 to 3 times too large."}, "notes": ["The gradients are for atoms at rest. Vzz is the tensor's principal value of largest size. A coupling is the size of eQVzz/h, for the isotope's tabulated quadrupole moment Q (Stone, IAEA, INDC(NDS)-0833, 2021). A site's number counts its element's sites in the structure's order.", "The gradient at Ni is less sure than the known error says. In our repeats of gradients over 0.3 × 10²¹ V/m² that passed our other checks, our DFT code's and VASP's sizes differed by over a quarter at 17 of 48 sites of Ni and 12 of 44 of Ir, against 4% of all others.", "The gradients are those of the magnetic state, whose order, uneven filling of the orbitals or slight distortion can give a site a gradient or an asymmetry that the structure's symmetry forbids. Where it makes a site's atoms differ, the largest is given. An NQR line leaves out the hyperfine field of that order, which would split it.", "The remaining notes are on the crystal's structure and ground state.", "r²SCAN puts the magnetic metals Cr, Fe and Co too low in energy beside many of their compounds, so one that has been made can seem unstable, most of all where that element is among its competing phases.", "r²SCAN can give a metal moments that are too large, or that the real one lacks, and can choose the wrong order."], "caution": "Some of these results are doubtful; see the notes after them.", "structure": {"cell": {"a": 4.071, "b": 2.973, "c": 8.141, "beta": 93.99}, "sites": [["Fe", "1a", 0, 0, 0], ["Fe", "2m", 0.4638, 0, 0.2447], ["Ni", "1c", 0, 0, 0.5], ["Al", "1e", 0.5, 0.5, 0], ["Al", "1h", 0.5, 0.5, 0.5], ["Al", "2n", 0.0289, 0.5, 0.7433]], "relaxed_in": "r²SCAN", "starting_structure": "a guess, made by putting other elements into a known structure and scaling its cell"}, "values": {"sites": {"Fe1": {"Vzz_1e21_V_per_m2": 1.08, "asymmetry": 1.0}, "Fe2": {"Vzz_1e21_V_per_m2": -1.42, "asymmetry": 0.7}, "Ni": {"Vzz_1e21_V_per_m2": 1.54, "asymmetry": 0.46, "isotope": "61Ni", "quadrupole_coupling_size_MHz": 6.04, "highest_NQR_line_MHz": 3.13}, "Al1": {"Vzz_1e21_V_per_m2": 0.62, "asymmetry": 0.25, "Vzz_axis": "at 76° to its shortest bond (to Fe)", "isotope": "27Al", "quadrupole_coupling_size_MHz": 2.2, "highest_NQR_line_MHz": 0.652}, "Al2": {"Vzz_1e21_V_per_m2": -0.79, "asymmetry": 0.49, "Vzz_axis": "at 88° to its shortest bond (to Ni)", "isotope": "27Al", "quadrupole_coupling_size_MHz": 2.79, "highest_NQR_line_MHz": 0.802}, "Al3": {"Vzz_1e21_V_per_m2": 0.59, "asymmetry": 0.95, "Vzz_axis": "at 37° to its shortest bond (to Ni)", "isotope": "27Al", "quadrupole_coupling_size_MHz": 2.1, "highest_NQR_line_MHz": 0.56}}}, "ground_state": {"method": "r²SCAN", "program": "our DFT code", "energy_above_hull_meV_per_atom": 37, "magnetic_order": "antiferromagnetic"}, "repeats": [{"of": "a calculation of field gradients", "report": ["Electric field gradients at Al, by VASP in r²SCAN, for the crystal at rest. Vzz is the tensor's principal value of largest size, in 10²¹ V/m², and η its asymmetry. C_Q is the size of eQVzz/h, for ²⁷Al, which has spin 5/2 and Q = +146.6 mb. Every atom is held where it was in our DFT code's calculation of the field gradients.", "Al1: Vzz = +0.58 at 77° to its shortest bond (to Fe) and η = 0.24, so ²⁷Al has C_Q = 2.07 MHz and its highest NQR line at 0.615 MHz.", "Al2: Vzz = −0.82 at 88° to its shortest bond (to Ni) and η = 0.43, so ²⁷Al has C_Q = 2.91 MHz and its highest NQR line at 0.846 MHz.", "Al3: Vzz = ±0.59 and η = 0.98, so ²⁷Al has C_Q = 2.08 MHz and its highest NQR line at 0.553 MHz.", "Of these sites Al2 counts, since its gradient is the largest.", "Vzz at other sites: Fe1 −1.20, Fe2 −1.29, Ni +1.58.", "In our tests in r²SCAN, gradients of under 10²¹ V/m² differed between the two codes by 0.09 × 10²¹ or more at one site in ten.", "The number of sites follows from the structure, which the repeat holds, so it isn't checked."]}], "notes_on_the_results": {"notes": ["By Löwdin's projections, Al1's p orbital along the axis of Vzz holds 0.81 electrons, and the two across it 0.85 each on average; Al2's p orbital along the axis of Vzz holds 0.84 electrons, and the two across it 0.82 each on average; Al3's p orbital along the axis of Vzz holds 0.81 electrons, and the two across it 0.84 each on average. These counts move charge from anions to cations, so they compare only between sites with like neighbours, and to about 0.03 electron. In our tests an imbalance of under 0.2 electron followed the gradient poorly.", "At Fe1, Fe2 and Ni, a coarser mesh of k-points may change the gradient by up to a quarter, or by 0.04 × 10²¹ V/m² where it is small.", "Where the asymmetry is near 1, Vzz's sign and axis say little.", "The remaining notes are on the crystal's structure and ground state.", "The crystal's relaxation began in space group Pmmm with 8 atoms in the primitive cell, and didn't keep that symmetry.", "Another structure of this formula, one from Alexandria in space group P4/mmm, lies 10 meV per atom below the crystal."]}, "run_times": {"this_property": ["Our DFT code, r²SCAN single point with electric field gradients, 2 runs (16 atoms, spin-polarised): 27 s (432 k-points) and 2.5 min (968 k-points) on 16 vCPUs.", "Our DFT code, r²SCAN single point (16 atoms, 432 k-points, spin-polarised): 51 s on 16 vCPUs (AMD EPYC).", "Together these used 61 vCPU-minutes."]}}